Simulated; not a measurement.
{"formula": "TlIn3Br4", "space_group": "Cmmm", "property": "effective masses", "method": {"name": "r²SCAN+rVV10 without spin–orbit coupling or phonons, as the bare bands' conductivity masses, averaged over each edge's carriers at 300 K", "program": "The DFT code and BoltzTraP2 26.3.1", "known_error": "In our tests against HSE06 with spin–orbit coupling, r²SCAN's mean masses were 8% off for the electrons of 12 semiconductors and 13% off for the holes of nine, which were mostly too light."}, "notes": ["A carrier's mass is the harmonic mean over directions.", "The distance to the next band is the least at one k-point, among the states within 0.1 eV of the edge.", "Spin–orbit coupling on its heavy atoms can change the masses markedly.", "Coordinates of k are in the reciprocal axes of the conventional cell.", "The remaining notes are on the crystal's structure and ground state.", "Without spin–orbit coupling, the gap in r²SCAN+rVV10 of a halide of Tl or Pb is typically about 10% too narrow.", "With spin–orbit coupling a gap in r²SCAN+rVV10 is usually too narrow, so it needn't be nearer the real one than the gap without."], "values": {"electron_mass_mₑ": 0.3, "electron_masses_by_direction_mₑ": {"along a": 0.29, "along c": 0.3, "along b": 0.31}, "electron_density_of_states_mass_mₑ": 0.55, "effective_density_of_conduction_states_at_300_K_per_cm3": 1e+19, "conduction_bottom_at": "Γ", "distance_to_the_next_conduction_band_eV": 0.0, "hole_mass_mₑ": 0.29, "hole_density_of_states_mass_mₑ": 0.43, "effective_density_of_valence_states_at_300_K_per_cm3": 7.1e+18, "valence_top_at": "zone-boundary point k = (0, 1, 0.5)", "distance_to_the_next_valence_band_eV": 0.36}, "structure": {"cell": {"a": 9.277, "b": 13.128, "c": 4.645}, "sites": [["Tl", "2a", 0, 0, 0], ["In", "2b", 0.5, 0, 0], ["In", "4f", 0.25, 0.25, 0.5], ["Br", "4h", 0.2516, 0, 0.5], ["Br", "4i", 0, 0.2509, 0]], "relaxed_in": "r²SCAN+rVV10", "starting_structure": "a calculated one from the Alexandria database"}, "ground_state": {"method": "r²SCAN+rVV10", "program": "dft", "energy_above_hull_meV_per_atom": 66, "magnetic_order": "none"}, "notes_on_the_results": {"notes": ["The valence band comes within 0.02 eV of its top at Γ too."]}, "run_times": {"this_property": ["r²SCAN+rVV10 single point with band energies (8 atoms, 32 k-points, bands at 45 k-points): 13 s on 4 vCPUs (Intel Xeon).", "r²SCAN+rVV10 single point with band energies, 5 runs (8 atoms, 32 k-points): from 6 s (bands at 104 k-points) to 15 s (bands at 320 k-points) on 16 vCPUs (Intel Xeon), summing to 54 s.", "BoltzTraP2, band interpolation and Boltzmann transport (8 atoms, 4 bands, 360 irreducible k-points): 12 s on 4 vCPUs (AMD EPYC).", "Together these used 16 vCPU-minutes."]}}